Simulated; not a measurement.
{"formula": "FeAl3", "space_group": "P4_2/mnm", "property": "Seebeck coefficient against doping and temperature", "of": {"carriers": "electrons"}, "method": {"name": "Boltzmann equation at a constant relaxation time, on HSE06's bands with spin–orbit coupling", "program": "The DFT code and BoltzTraP2 26.3.1", "known_error": "In our tests on 16 doped crystals with gaps under 1 eV in r²SCAN, it missed 66 measured coefficients by 20 μV/K in the median, and nine in ten by under 70. Our tests had bands that were fitted to HSE06's levels at fewer k-points."}, "notes": ["In an intermetallic compound of a transition metal, HSE06 can make the gap far too wide.", "The undoped values hang on the gap, and the coefficient above all on the assumption that electrons and holes have the same relaxation time. At 300 K they hold only for a perfect crystal, since a real one's defects can outnumber so few carriers.", "Each mass is that of one parabolic band with as many electrons and the same conductivity or Seebeck coefficient. Those are of the electrons alone, and count the undoped crystal's own among them.", "The values without an axis are for grains of all orientations side by side.", "While one sign of carrier conducts, the coefficient depends on how the relaxation time changes with energy, and not on its length. The second set of values has scattering in proportion to the density of states, which in doped crystals missed measurements by more, nearly always falling short, and sometimes had the wrong sign.", "Doping only moves the Fermi level in the static crystal's bands, which is crude at 10²¹ per cm³. Phonon drag and polarons are left out, and whether the crystal can be so doped or so heated isn't calculated.", "The remaining notes are on the crystal's structure and ground state.", "r²SCAN puts the magnetic metals Cr, Fe and Co too low in energy beside many of their compounds, so one that has been made can seem unstable, most of all where that element is among its competing phases.", "In an intermetallic compound, boride, carbide or silicide of a transition metal, the gap in r²SCAN can be too wide as well as too narrow."], "caution": "Some of these results are doubtful; see the notes after them.", "values": {"net_doping_per_cm3": [1e+18, 1e+19, 1e+20, 1e+21], "seebeck_coefficient_microvolt_per_K": {"300 K": [-534, -337, -159, -57], "600 K": [-543, -453, -265, -123], "900 K": [135, -309, -338, -176]}, "seebeck_coefficient_with_scattering_by_density_of_states_microvolt_per_K": {"300 K": [-471, -274, -95, -12], "600 K": [-354, -368, -181, -38], "900 K": [316, -33, -236, -82]}, "seebeck_coefficient_by_axis_microvolt_per_K": {"a": {"300 K": [-536, -340, -166, -59], "600 K": [-555, -460, -271, -125], "900 K": [130, -320, -345, -182]}, "c": {"300 K": [-531, -334, -152, -55], "600 K": [-527, -445, -257, -120], "900 K": [142, -295, -330, -169]}}, "conductivity_over_relaxation_time_1e18_per_ohm_m_s": {"300 K": [0.029, 0.29, 2.6, 18], "600 K": [0.024, 0.22, 2.1, 16], "900 K": [0.19, 0.23, 1.7, 14]}, "conductivity_over_relaxation_time_by_axis_1e18_per_ohm_m_s": {"a": {"300 K": [0.023, 0.23, 2.1, 16], "600 K": [0.02, 0.18, 1.7, 14], "900 K": [0.16, 0.2, 1.4, 12]}, "c": {"300 K": [0.041, 0.4, 3.6, 22], "600 K": [0.032, 0.29, 2.7, 20], "900 K": [0.25, 0.3, 2.1, 17]}}, "undoped_seebeck_coefficient_microvolt_per_K": {"300 K": 367, "600 K": 251, "900 K": 196}, "undoped_seebeck_coefficient_with_scattering_by_density_of_states_microvolt_per_K": {"300 K": 687, "600 K": 446, "900 K": 338}, "undoped_seebeck_coefficient_by_axis_microvolt_per_K": {"a": {"300 K": 293, "600 K": 232, "900 K": 193}, "c": {"300 K": 438, "600 K": 272, "900 K": 199}}, "undoped_conductivity_over_relaxation_time_1e18_per_ohm_m_s": {"300 K": 9e-06, "600 K": 0.013, "900 K": 0.2}, "undoped_conductivity_over_relaxation_time_by_axis_1e18_per_ohm_m_s": {"a": {"300 K": 6.6e-06, "600 K": 0.011, "900 K": 0.17}, "c": {"300 K": 1.4e-05, "600 K": 0.019, "900 K": 0.27}}, "undoped_carriers_of_each_sign_per_cm3": {"300 K": 110000000000000.0, "600 K": 1.9e+17, "900 K": 3.3e+18}, "fermi_level_above_the_conduction_band_bottom_eV": {"300 K": [-0.1, -0.04, 0.04, 0.19], "600 K": [-0.26, -0.14, -0.01, 0.16], "900 K": [-0.35, -0.27, -0.1, 0.12]}, "conductivity_mass_in_electron_masses": {"300 K": [0.97, 0.98, 1.1, 1.6], "600 K": [1.3, 1.3, 1.4, 1.8], "900 K": [1.7, 1.7, 1.7, 2.0]}, "seebeck_mass_in_electron_masses": {"300 K": [1.4, 1.4, 1.4, 1.9], "600 K": [1.7, 1.7, 1.8, 2.3], "900 K": [2.1, 2.1, 2.2, 2.6]}, "highest_power_factor_over_relaxation_time_1e10_W_per_m_K2_s": {"300 K": 7.0, "600 K": 24, "900 K": 43}, "doping_at_that_power_factor_per_cm3": {"300 K": 4e+20, "600 K": 1e+21, "900 K": 1e+21}, "seebeck_coefficient_at_that_power_factor_microvolt_per_K": {"300 K": -90, "600 K": -123, "900 K": -176}, "with_a_coefficient_of_at_least_100_microvolt_per_K": {"highest_power_factor_over_relaxation_time_1e10_W_per_m_K2_s": {"300 K": 6.9}, "doping_at_that_power_factor_per_cm3": {"300 K": 3e+20}, "seebeck_coefficient_at_that_power_factor_microvolt_per_K": {"300 K": -101}}, "gap_of_these_bands_eV": 0.65}, "structure": {"cell": {"a": 6.239, "c": 6.265}, "sites": [["Fe", "4f", 0.1544, 0.1544, 0], ["Al", "4c", 0, 0.5, 0], ["Al", "8j", 0.344, 0.344, 0.2628]], "relaxed_in": "r²SCAN", "starting_structure": "a calculated one from the Alexandria database"}, "ground_state": {"method": "r²SCAN", "program": "dft", "energy_above_hull_meV_per_atom": 19, "magnetic_order": "none"}, "notes_on_the_results": {"notes": ["HSE06's levels were calculated at every k-point. A rough fit to them, from r²SCAN's bands, served only to choose the first of those k-points.", "The bands have a gap of 0.65 eV.", "Within 0.3 eV of their bottom, the conduction bands have minima at a point near k = (0, 0, 0.4) (2 valleys) and at Γ (one valley, 0.20 eV higher). Here k is in the reciprocal axes of the conventional cell. Valleys with a barrier of under 15 meV between them count as one. Where two bands cross, the interpolation can make the crossing look like a valley.", "The sums count the calculated bands' states within 1.2 eV of the band edges, with BoltzTraP2's limit on the Fermi function's argument (fd._FD_XMAX) set to 60. For the second set, our script finds the mean squared velocity at each energy in bins of 0.005 meV, on up to eight randomly shifted k-meshes.", "BoltzTraP2 interpolated the bands from 143 k-points that symmetry leaves distinct, and misses further points near the edges by about 2 meV. As a check, the sums were repeated with those further points in the interpolation, with other random shifts. That changes the given tables of Seebeck coefficients and conductivities by 3% or less, with a coefficient's size taken as at least 86 μV/K and at most 500.", "The undoped crystal's own electrons and holes change the coefficient by 10 μV/K or more up to 10¹⁸ per cm³ at 600 K and up to 10¹⁹ at 900 K, and the second set's often at heavier doping and lower temperature too. Those values, of which some even have their sign reversed, hang on the gap, and on giving electrons and holes the same relaxation time.", "The highest power factor is sought among the dopings of 10¹⁷ to 10²¹ per cm³ that give the coefficient the carriers' own sign, and leave the Fermi level within 0.5 eV of the gap. At 600 and 900 K it is still rising at one of those limits. At 300 K its coefficient is under 100 μV/K in size, so the carriers' own conduction of heat would leave a poor thermoelectric."]}, "run_times": {"this_property": ["r²SCAN+SOC single point with band energies, 7 runs (16 atoms, 5×5×5 k-mesh): from 7 s (bands at 2 k-points) to 32 s (bands at 101 k-points) on 16 vCPUs (AMD EPYC), summing to 1.8 min.", "Gaussian-process model of a hybrid's correction to the bands, 5 runs: 2 s each on 4 vCPUs (AMD EPYC), summing to 10 s.", "HSE06+SOC single point with band energies, 7 runs (16 atoms, 3×3×3 k-mesh, light settings): from 1.8 min (bands at 12 k-points) to 19 min (bands at 88 k-points) on 16 vCPUs, summing to 41 min.", "BoltzTraP2, band interpolation and Boltzmann transport, 2 runs (16 atoms, 12 bands): 27 s (143 irreducible k-points) and 28 s (183 irreducible k-points) on 4 vCPUs (AMD EPYC).", "BoltzTraP2, band interpolation and search for valleys (16 atoms, 12 bands, 143 irreducible k-points): 8 s on 4 vCPUs (AMD EPYC).", "Together these used 12 vCPU-hours."]}}